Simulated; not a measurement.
{"formula": "HfCoSb", "space_group": "F-43m", "property": "point defect", "of": {"defect": "As on Sb's site"}, "method": {"name": "HSE06 supercell at one k-point, with the atoms held where r²SCAN left them after a search in PBEsol, and corrected for its size", "program": "VASP 6.6.1, with our DFT code for the band gap and the permittivities, and pydefect 0.10.1 for the correction"}, "notes": ["An electron that might trap itself beside it wasn't sought. Only the nearest neighbours are listed, so longer bonds may be left out.", "HSE06 may make the gap of a non-magnetic compound of Co far too wide, as it does pyrite's by over 1 eV, so levels may lie nearer one edge or both than is given.", "The remaining notes are on the crystal's structure and ground state.", "The gap in r²SCAN is typically 20 to 30% too narrow, by our tests."], "structure": {"cell": {"a": 6.028}, "sites": [["Hf", "4a", 0, 0, 0], ["Co", "4c", 0.25, 0.25, 0.25], ["Sb", "4b", 0.5, 0.5, 0.5]], "relaxed_in": "r²SCAN", "starting_structure": "a calculated one from the Open Quantum Materials Database"}, "values": {"host_band_gap_eV": 1.48, "stable_charges": [0], "transition_levels": []}, "ground_state": {"method": "r²SCAN", "program": "our DFT code", "energy_above_hull_meV_per_atom": 0, "magnetic_order": "none"}, "notes_on_the_results": {"notes": ["Charges from +2 to −2 were calculated, in a supercell of 48 atoms whose images lie 10.4 Å apart. There, at one mean-value k-point, away from Γ, VASP relaxed 15 defect structures with PBEsol, and then, with r²SCAN, the best at each charge that the defect held. A relaxation stops, often at its first step in the second functional, once it is predicted to gain under 4 meV more in the first or 8 meV in the second, and that gain is counted. One that runs out of steps may have up to 50 meV left. The size correction (after Kumagai and Oba) uses a static permittivity of 24.", "VASP then ran HSE06 on one of the defect's structures and on the perfect cell, with the atoms held. Those are the states that were stable in r²SCAN or might become so, and the hybrid hasn't tested any other charge. The valence-band top is the perfect cell's highest level, moved by r²SCAN's step from its k-point to the true top, and the gap of 1.5 eV is HSE06's by our DFT code. These values leave out spin–orbit coupling, which narrows the ground state's gap by 0.03 eV.", "The defect is neutral at every Fermi level, with no level found in the gap. No positive state was found to be stable in the gap. No negative state was found to be stable in the gap.", "Counting from the valence-band top, the study from r²SCAN's energies, in the same gap, has no level in the gap.", "At a charge of 0, it has 4 Co at 2.56 Å and 6 Hf at 2.96 Å, where Sb had 4 Co at 2.61 Å and 6 Hf at 3.01 Å."], "on_the_method": {"known_error": "This sort of defect wasn't checked systematically, but donors' levels deeper than 0.1 eV were 0.3 eV from measured ones on average, and anion vacancies' 0.5 eV."}}, "run_times": {"this_property": ["Our DFT code, r²SCAN single point (3 atoms, 6×6×6 k-mesh): 4 s on 4 vCPUs (Intel Xeon).", "Our DFT code, HSE06 single point with band energies (3 atoms, 7×7×7 k-mesh, bands at 4 k-points): 31 s on 16 vCPUs (Intel Xeon).", "Our DFT code, r²SCAN single point with band energies (3 atoms, 7×7×7 k-mesh, bands at 4 k-points): 3 s on 4 vCPUs (Intel Xeon).", "Our DFT code, r²SCAN DFPT Γ-point phonons, permittivity and Born charges with their ground state (3 atoms, 7×7×7 k-mesh, further k-points of its own for the field's response): 13 s on 4 vCPUs (AMD EPYC).", "pydefect, finite-size charge corrections, 12 runs: 1 to 3 s each on 4 vCPUs, summing to 24 s.", "Its runs, timed or not, include those on the perfect crystal, and the semilocal search for the defect's structures."]}}